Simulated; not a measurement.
{"formula": "MgZnSe2", "space_group": "Pna2_1", "property": "point defect", "of": {"defect": "Se vacancy", "site": ["Se", "4a", 0.0912, 0.1324, 0.3847]}, "method": {"name": "r²SCAN+rVV10 supercell at one k-point, searched from several starting structures in PBEsol, corrected for its size, and set against HSE06's band edges", "program": "VASP 6.6.1, with our DFT code for the band edges and the permittivity, and pydefect 0.10.1 for the correction", "known_error": "Seven anion vacancies' levels were 0.6 eV from measured ones on average; formation energies were 0.5 eV off for Schottky and Frenkel pairs, nearly all in halides, and a like calculation of neutral oxygen vacancies was 0.8 eV off."}, "notes": ["Charges from +2 to −4 were calculated, in a supercell of 48 atoms whose images lie 9.7 Å apart. There, at one mean-value k-point, away from Γ, VASP relaxed 20 defect structures with PBEsol, and then, with r²SCAN+rVV10, the best at each charge that the defect held. A relaxation stops, often at its first step in the second functional, once it is predicted to gain under 4 meV more in the first or 8 meV in the second, and that gain is counted. One that runs out of steps may have up to 50 meV left. The size correction (after Kumagai and Oba) uses a static permittivity of 7.7 to 8.1 by axis. Of two sites it is on the one that is lowest at a charge of +2, by 0.20 eV in PBEsol. Its other charges were started only there, and on another site its levels may differ.", "The remaining notes are on the crystal's structure and ground state.", "The gap in r²SCAN+rVV10 is typically 20 to 30% too narrow, by our tests."], "caution": "Some of these results are doubtful; see the notes after them.", "structure": {"cell": {"a": 7.081, "b": 8.201, "c": 6.677}, "sites": [["Mg", "4a", 0.0867, 0.1235, 0], ["Zn", "4a", 0.0802, 0.6258, 0.0021], ["Se", "4a", 0.0743, 0.6182, 0.3691], ["Se", "4a", 0.0912, 0.1324, 0.3847]], "relaxed_in": "r²SCAN+rVV10", "starting_structure": "a calculated one from the Alexandria database"}, "values": {"host_band_gap_eV": 3.12, "stable_charges": [2, 0, -1, -2], "transition_levels": [{"charges": "+2/0", "above_valence_band_eV": 1.63, "below_conduction_band_eV": 1.5}, {"charges": "0/-1", "above_valence_band_eV": 2.95, "below_conduction_band_eV": 0.18}, {"charges": "-1/-2", "above_valence_band_eV": 3.04, "below_conduction_band_eV": 0.08}], "formation_energy_with_fermi_level_at_valence_band_top_eV": {"+2": -0.81, "+1": 1.14, "0": 2.45, "-1": 5.4, "-2": 8.44}, "formation_energy_with_fermi_level_in_mid_gap_eV": 2.32, "growth_for_these_energies": {"favours_the_defect": "most", "chemical_potentials_from_elements_at_0_K_eV": {"Se": -1.66}, "in_equilibrium_with": ["the phases into which the crystal would decompose, in its place", "elemental Zn", "solid ZnSe from the Materials Project"]}, "opposite_growth": {"chemical_potentials_from_elements_at_0_K_eV": {"Se": -0.07}, "in_equilibrium_with": ["the phases into which the crystal would decompose, in its place", "solid MgSe from the Materials Project", "solid MgSe₂ from the Materials Project"], "adds_to_formation_energy_eV": 1.59}, "unpaired_electrons": {"+2": 0, "0": 0, "-1": 1, "-2": 0}, "capture_of_a_carrier": {"charge_before": 1, "captures": "electron", "zero_phonon_line_eV": 1.82, "relaxation_energy_eV": 1.38, "mean_phonon_energy_meV": 14, "huang_rhys_factor": 101.5, "classical_barrier_to_nonradiative_capture_eV": 0.04, "emission_peak_if_radiative_eV": null, "emission_width_at_300_K_eV": null}}, "ground_state": {"method": "r²SCAN+rVV10", "program": "our DFT code", "energy_above_hull_meV_per_atom": 24, "magnetic_order": "none"}, "notes_on_the_results": {"notes": ["Aligned by the mean electrostatic potential, HSE06's valence-band top lies 0.33 eV below r²SCAN+rVV10's, and its conduction-band bottom 0.15 eV above r²SCAN+rVV10's, whose gap is 2.64 eV with the supercell's settings. Unless it is said below, a deep level stays put while those edges move, so its depth changes by that edge's shift.", "The level (+2/0) takes more than one electron at once (negative U), and there the charge +1 lies 0.32 eV higher.", "At a charge of +2, one Mg atom nearby moves 1.1 Å away from the site, and then has 4 Se at 2.50 to 2.84 Å, while one other Mg atom moves 0.6 Å away from the site. At a charge of 0, its 2 nearest Zn (at first 2.45 Å away) move about 0.6 Å inwards, and its 2 nearest Mg (at first 2.57 Å away) move by up to 0.2 Å inwards. At a charge of −1, with one unpaired electron and 54% of the atoms' spin on two Zn and two Mg, its 2 nearest Zn (at first 2.45 Å away) move about 0.6 Å inwards, and its 2 nearest Mg (at first 2.57 Å away) move about 0.35 Å inwards. At a charge of −2, one Zn atom nearby moves 1.1 Å towards the site, and then has 2 Se at 2.63 Å and 1 Mg at 2.66 Å, while one other Zn atom moves 1.1 Å.", "These energies put the crystal 24 meV per atom above its competing phases of other formulas, which is within the functional's error, so it is taken as level with them, which narrows the chemical potentials' range or fixes them.", "At a charge of +1 the defect can capture an electron from the conduction-band bottom, which frees 1.82 eV. The atoms then move, by 13.1 amu^½ Å in mass-weighted distance, and give 1.38 eV to phonons, so the emission peaks at 0.44 eV. Of that relaxation, 0.12 eV is the correction for the cell's size, mostly for the ions' polarisation beyond it. The motion and its forces are only those within the cell. By the forces that set off that motion, the phonons' mean energy is 14 meV, and so the Huang–Rhys factor is 102. That makes the band 0.32 eV wide at half its height in the cold, and 0.64 eV at 300 K. The two states' parabolas cross 0.04 eV up, which is the classical barrier to capture without light. Any error in HSE06's gap passes into these energies. This capture is at the level (+1/0), 1.30 eV above the valence-band top and 1.82 eV below the conduction-band bottom. That isn't among the levels above, since the state at a charge of +1 misses being stable by 0.32 eV where it comes nearest. In that state, with one unpaired electron and 39% of the atoms' spin on one Zn and one Mg, one Mg atom nearby moves 1.0 Å away from the site, and then has 4 Se at 2.50 to 2.90 Å. Stiff modes rule the phonons' mean energy, so the Huang–Rhys factor is a lower bound. By these energies so much of what the capture frees goes to phonons that it would hardly give light, so its peak and width are only for information. In our tests in GaN, this method's emission peaks were 0.15 to 0.9 eV too low.", "That near the conduction-band bottom, and at so high a charge, (−1/−2) may not lie in the gap at all, given the error of the correction for the cell's size.", "With the Fermi level at the valence-band top, the formation energy is 12.67 eV at a charge of −3 and 17.24 eV at −4. By these runs those charges are never stable, and in a larger cell the defect may not keep them.", "With the Fermi level less than 0.40 eV above the valence-band top its energy is below zero, so it would form until it had pushed the Fermi level back.", "The level (−1/−2) lies inside r²SCAN's own conduction band, and would leave the gap if it moved with that edge to HSE06's. The charge −1 is stable by only 0.05 eV, which is within this method's error, so it may not be stable at all. Only the nearest neighbours are listed, so longer bonds may be left out. HSE06 often makes so wide a gap too narrow, by a few tenths of an eV or, in the widest, by over 2 eV, so levels may lie further from one edge or both than is given, and one just inside the true gap may be missed. The edges' error also passes into the formation energies of charged states, and of those with a shallow or localised carrier."]}, "run_times": {"this_property": ["Our DFT code, r²SCAN single point, 2 runs (16 atoms): 19 s (36 k-points) and 34 s (96 k-points) on 4 vCPUs (AMD EPYC).", "Our DFT code, r²SCAN single point with band energies (16 atoms, 36 k-points, bands at 72 k-points): 19 s on 16 vCPUs (AMD EPYC).", "Our DFT code, r²SCAN single point with band energies (16 atoms, 36 k-points, bands at 5 k-points): 22 s on 4 vCPUs (AMD EPYC).", "Our DFT code, HSE06 single point (16 atoms, 36 k-points): 2.2 min on 16 vCPUs (AMD EPYC).", "Our DFT code, r²SCAN single point with band energies (16 atoms, 54 k-points, bands at 4 k-points): 27 s on 4 vCPUs (AMD EPYC).", "Our DFT code, r²SCAN DFPT Γ-point phonons, permittivity and Born charges with their ground state (16 atoms, 48 k-points, further k-points of its own for the field's response): 2.1 min on 16 vCPUs (AMD EPYC).", "pydefect, finite-size charge corrections, 24 runs: 1 to 4 s each on 4 vCPUs, summing to 50 s.", "Its runs, timed or not, include those on the perfect crystal, and any on an element, but not those behind its hull of competing phases."]}}